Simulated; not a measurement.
{"formula": "ZrTa2N", "space_group": "P4/nmm", "property": "surface energy and work function", "of": {"face": "(1 0 0)", "termination": "ZrTa2N, with ZrTa2N at 1.66 Å beneath it as cut"}, "method": {"name": "r²SCAN on a slab", "program": "dft", "known_error": "In our r²SCAN tests, work functions were 0.2 eV too low on average and up to 0.7 (37 faces of 16 crystals), and five elements' mean surface energies within 21% of measurement; compounds' are untested."}, "notes": ["The surface stress is rough: in our test on one face of a metal, it went from 0.8 to 1.9 N/m with the mesh and the thickness.", "The slab is bare and stoichiometric. A learned potential (PET-OMat) chose its cut and starting positions, from which r²SCAN relaxed it. A reconstruction may have been missed, and no other thickness was tried.", "The values leave out spin–orbit coupling."], "structure": {"origin_choice": 2, "cell": {"a": 3.323, "c": 11.156}, "sites": [["Zr", "2c", 0.25, 0.25, 0.0991], ["Ta", "2c", 0.25, 0.25, 0.4263], ["Ta", "2c", 0.25, 0.25, 0.7122], ["N", "2c", 0.25, 0.25, 0.8998]], "relaxed_in": "r²SCAN", "starting_structure": "a calculated one from the Alexandria database", "slab": {"atoms": 32, "thickness_A": 13.3, "surface_cell": {"a": 3.32, "b": 11.16, "gamma": 90.0}}}, "values": {"surface_energy_J_per_m2": 2.65, "work_function_eV": 3.56, "tensile_surface_stress_averaged_over_directions_N_per_m": 2.1, "outer_atoms_move_out_from_slab_middle_A": {"Zr": -0.22, "Ta": {"least": -0.15, "greatest": 0.01}, "N": -0.21}}, "ground_state": {"method": "r²SCAN", "program": "dft", "energy_above_hull_meV_per_atom": 36, "magnetic_order": "none"}, "notes_on_the_results": {"notes": ["The cut breaks 27.0 Ta–Ta (2.81 to 3.32 Å), 10.8 Zr–N (2.35 Å), 10.8 Zr–Ta (3.15 Å) and 10.8 Zr–Zr (3.23 to 3.32 Å) bonds per nm², for the two new faces together."]}, "run_times": {"this_property": ["The learned potential PET-OMat, first guess at the structure, which DFT may not use (8 atoms): 7 s on 4 vCPUs (Intel Xeon).", "The learned potential PET-OMat, screening and relaxations of candidate slabs, 3 runs (at most 112 atoms): from 23 s (1 face) to 2.5 min (13 faces) on 16 vCPUs, summing to 3.6 min.", "r²SCAN relaxation in a fixed cell (8 atoms, 121 k-points, cell with vacuum, 5 steps): 10 s on 4 vCPUs (Intel Xeon 6975P-C).", "r²SCAN single point, 2 runs (8 atoms): 10 s (289 k-points, cell with vacuum) and 21 s (1,734 k-points) on 4 vCPUs.", "r²SCAN relaxation in a fixed cell, 2 runs (32 atoms, 44 k-points, cell with vacuum, 7 steps): 42 to 57 s each on 16 vCPUs (AMD EPYC).", "r²SCAN single point, 2 runs (32 atoms, 85 k-points, cell with vacuum): 34 to 44 s each on 16 vCPUs (AMD EPYC).", "r²SCAN single point, 2 runs (8 atoms): 35 s (1,700 k-points) and 48 s (1,785 k-points) on 4 vCPUs (AMD EPYC).", "Together these used 1.9 vCPU-hours.", "These runs were for 3 cuts of its faces together."]}}